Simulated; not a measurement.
{"formula": "YGa2Si", "space_group": "P4/mmm", "property": "plasma frequency and Fermi velocity", "method": {"name": "r²SCAN", "program": "The DFT code and BoltzTraP2 26.3.1", "known_error": "In our tests on 28 metals, its plasma frequencies missed the measured ones by 13% in the median and were mostly too high, most of all in the magnets Fe and FeSn, at 1.7 and 2.6 times the measured."}, "notes": ["BoltzTraP2 interpolated the bands from 1584 irreducible k-points. The sums over the Fermi surface are at 300 K, without spin–orbit coupling. The plasma frequency is Drude's, unscreened. All electrons are taken to have one mean free path λ, which isn't calculated. Correlations that make electrons heavier are left out."], "values": {"plasma_frequency_eV": 7.52, "rms_fermi_velocity_1e5_m_per_s": 10.5, "resistivity_times_mean_free_path_1e-16_ohm_m2": 9.91, "lowest_plasma_frequency_eV": 7.35, "highest_plasma_frequency_eV": 7.85, "resistivity_times_mean_free_path_along_best_axis_1e-16_ohm_m2": 9.08, "resistivity_times_mean_free_path_along_worst_axis_1e-16_ohm_m2": 10.4}, "structure": {"cell": {"a": 4.156, "c": 4.351}, "sites": [["Y", "1a", 0, 0, 0], ["Ga", "2e", 0, 0.5, 0.5], ["Si", "1c", 0.5, 0.5, 0]], "relaxed_in": "r²SCAN", "starting_structure": "a calculated one from the Alexandria database"}, "ground_state": {"method": "r²SCAN", "program": "dft", "energy_above_hull_meV_per_atom": 174, "magnetic_order": "none"}, "notes_on_the_results": {"notes": ["The plasma frequency is 7.35 eV in the ab plane and 7.85 along c, with a root mean square of 7.52. On their own k-mesh, these sums have 0.37 states per eV and atom at the Fermi level.", "The resistivity times λ is 10.4 × 10⁻¹⁶ Ω m² in the ab plane and 9.08 along c, with a harmonic mean of 9.91."]}, "run_times": {"this_property": ["r²SCAN single point with band energies, 6 runs (4 atoms, 588 k-points): from 7 s (bands at 100 k-points) to 14 s (bands at 612 k-points) on 4 vCPUs (Intel Xeon), summing to 64 s.", "r²SCAN single point with band energies (4 atoms, 588 k-points, bands at 1,584 k-points): 10 s on 16 vCPUs (Intel Xeon).", "BoltzTraP2, band interpolation and Boltzmann transport, 4 runs (4 atoms): from 8 s (3 bands, 100 irreducible k-points) to 24 s (4 bands, 1,584 irreducible k-points) on 4 vCPUs (AMD EPYC), summing to 53 s.", "Together these used 10 vCPU-minutes."]}}